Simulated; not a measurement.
{"formula": "Sr2CaAs2", "space_group": "Ibam", "property": "lattice thermal conductivity", "of": {"temperature_K": 300}, "method": {"name": "the phonons' Boltzmann equation with three-phonon, four-phonon and isotope scattering, and wave-like tunnelling between branches, on forces from r²SCAN+rVV10", "program": "The DFT code, phono3py 4.13 and FourPhonon 1.3, with our own scripts for the force constants", "known_error": "In our test of r²SCAN near 300 K on 44 crystals that are bonded in three dimensions, it lay typically 13% above single crystals' measured values and 50% above polycrystals', and one in ten was off by a factor of 2."}, "notes": ["Sr and Ca are ordered here on sites with like surroundings, over which a real sample may mix them at random. The conductivity is the ordered model's. Scattering by disorder is left out, so the disordered alloy's may be several times lower, above all where it mixes unlike masses.", "The conductivity is a mean over directions, for the perfect lattice as it is at 0 K, whether or not that survives to this temperature.", "The force constants were fitted to the forces in 128 randomly displaced supercells, with Born charges found by perturbation theory with r²SCAN.", "The strongest bonds set the cubic forces' share, which says little of a loosely held atom.", "The carriers' medians are weighted by the heat that each mode carries, and that of the free path needn't be the product of the other two. These medians follow whichever modes still carry the heat, so more scattering can raise them.", "Branches are counted from the lowest at each wavevector.", "The phonons' mesh has 990 wavevectors, and a listed mode's share of the heat is that of all its equivalent wavevectors together. The modes nearest Γ also stand for the longer waves that the mesh misses, so their shares, and those of the lowest frequencies, depend on the mesh.", "Tunnelling between branches is in the conductivity, and is left out of the shares of the heat and of the medians.", "Wavevectors q are in the reciprocal axes of the conventional cell. After ≡ comes the shortest equivalent one.", "The remaining notes are on the crystal's structure and ground state.", "The gap in r²SCAN+rVV10 is typically 20 to 30% too narrow, by our tests."], "caution": "The crystal's structure or ground state is in some doubt; see the notes after the results.", "structure": {"cell": {"a": 7.843, "b": 12.168, "c": 6.66}, "sites": [["Sr", "8j", 0.1412, 0.3538, 0], ["Ca", "4a", 0, 0, 0.25], ["As", "8j", 0.2485, 0.1109, 0]], "relaxed_in": "r²SCAN+rVV10", "starting_structure": "a calculated one from the Alexandria database"}, "values": {"conductivity_W_per_m_K": 1.6, "conductivity_by_axis_W_per_m_K": {"a": 1.8, "b": 1.3, "c": 1.7}, "isotopically_pure_conductivity_W_per_m_K": 1.6, "conductivity_in_100_nm_grains_W_per_m_K": 1.3, "conductivity_by_axis_within_one_100_nm_grain_W_per_m_K": {"a": 1.4, "b": 1.0, "c": 1.5}, "frequency_below_which_heat_is_carried_in_100_nm_grains_cm-1": {"50%": 80, "90%": 212}, "percent_of_heat_by_the_lowest_three_branches_in_100_nm_grains": 34, "lattice_thermal_diffusivity_mm2_per_s": 1.3, "isochoric_heat_capacity_MJ_per_m3_K": 1.26, "heat_carriers": {"median_free_path_nm": 5.5, "median_speed_km_per_s": 1.9, "median_lifetime_ps": 3.3, "percent_of_heat_capacity_that_carries_half_the_heat": 4.1}, "frequency_below_which_heat_is_carried_cm-1": {"50%": 63, "90%": 195}, "percent_of_heat_by_frequency_cm-1": {"0 to 25": 24, "25 to 50": 20, "50 to 75": 12, "75 to 100": 13, "100 to 125": 8, "125 to 150": 7, "150 to 175": 3, "175 to 200": 2, "200 to 225": 4, "225 to 250": 3, "over 250": 2}, "percent_of_heat_by_branch": {"1": 19, "2": 11, "3": 15, "4": 4, "5": 3, "6": 4, "7 to 30": 44}, "modes_that_carry_the_most_heat": [{"branch": 3, "at": "q = (1/9, 0, 0)", "equivalent_wavevectors": 2, "frequency_cm-1": 20, "speed_km_per_s": 4.1, "lifetime_ps": 68, "percent_of_heat": 3.7}, {"branch": 1, "at": "q = (1/9, 0, 0)", "equivalent_wavevectors": 2, "frequency_cm-1": 10, "speed_km_per_s": 2.1, "lifetime_ps": 220, "percent_of_heat": 3.3}, {"branch": 1, "at": "q = (0, 1/5, 0)", "equivalent_wavevectors": 2, "frequency_cm-1": 12, "speed_km_per_s": 2.1, "lifetime_ps": 180, "percent_of_heat": 3.2}, {"branch": 3, "at": "q = (0, 1/5, 0)", "equivalent_wavevectors": 2, "frequency_cm-1": 25, "speed_km_per_s": 4.5, "lifetime_ps": 27, "percent_of_heat": 2.1}, {"branch": 3, "at": "q = (1/9, 1/5, 1/11)", "equivalent_wavevectors": 8, "frequency_cm-1": 35, "speed_km_per_s": 3.9, "lifetime_ps": 10, "percent_of_heat": 1.7}, {"branch": 3, "at": "q = (0, 1/5, 1/11)", "equivalent_wavevectors": 4, "frequency_cm-1": 30, "speed_km_per_s": 4.1, "lifetime_ps": 16, "percent_of_heat": 1.7}, {"branch": 3, "at": "q = (1/9, 1/5, 0)", "equivalent_wavevectors": 4, "frequency_cm-1": 31, "speed_km_per_s": 4.2, "lifetime_ps": 13, "percent_of_heat": 1.5}, {"branch": 1, "at": "q = (0, 0, 1/11)", "equivalent_wavevectors": 2, "frequency_cm-1": 11, "speed_km_per_s": 2.3, "lifetime_ps": 75, "percent_of_heat": 1.2}], "heat_capacity_weighted_anharmonic_linewidth_percent_of_frequency": 2.9, "cubic_forces_at_classical_thermal_displacements_percent_of_harmonic": 18, "four_phonon_percent_of_heat_carrying_phonons_scattering": 14, "tunnelling_percent_of_conductivity": 11}, "ground_state": {"method": "r²SCAN+rVV10", "program": "dft", "energy_above_hull_meV_per_atom": 56, "magnetic_order": "none"}, "notes_on_the_results": {"notes": ["The conductivity would be 19% higher without four-phonon scattering, and 1% lower in the relaxation-time approximation.", "Our own correction for the longest sound waves, which phono3py's mesh samples poorly, gives 9% of the conductivity.", "The grains' walls are taken to scatter every phonon. The conductivity in grains includes 0.18 W/(m K) of tunnelling, which was calculated again with the walls' scattering added to the modes' widths. The values by axis within one grain include tunnelling.", "Tunnelling isn't calculated again for the mean values without four-phonon scattering and with one isotope of each element, but is held at 0.18 W/(m K).", "By the fitted force constants, the lowest optical mode at Γ is 53 cm⁻¹, moving the atoms mostly along c, with 94% of its kinetic energy on Sr; and the lowest mode of the waves that double the cell, at the zone-boundary point q = (0, 0, 1) ≡ (0, 1, 0), is 33 cm⁻¹, moving the atoms mostly along c, with 96% of its kinetic energy on Sr. Under 40 cm⁻¹ the fit can be off by tens of cm⁻¹, and can hide a weak instability. A mode can be low because its atoms are heavy, so these shares needn't show which atom is held most loosely.", "A separate calculation of its harmonic spectrum, by frozen waves, found no imaginary mode at its own wavevectors.", "The remaining notes are on the crystal's structure and ground state.", "Learned potentials relaxed some other structures of this formula and put them higher, and DFT didn't calculate them, so one may still be lower."]}, "run_times": {"this_property": ["Drawing of randomly displaced supercells: 1 s on 4 vCPUs (AMD EPYC).", "r²SCAN+rVV10 single point, 120 runs: from 7 s (30 atoms, 2×2×2 k-mesh) to 22 s (50 atoms, 2×2×2 k-mesh) on 16 vCPUs (AMD EPYC), summing to 27 min.", "r²SCAN+rVV10 single point, 12 runs (30 atoms, 6 k-points): 19 to 28 s each on 4 vCPUs, summing to 4.8 min.", "r²SCAN DFPT permittivity and Born charges with their ground state (10 atoms, 48 k-points, further k-points of its own for the field's response): 40 s on 16 vCPUs (AMD EPYC).", "phono3py and FourPhonon, phonon Boltzmann transport with three-phonon scattering and randomly sampled four-phonon processes, after a fit of force constants to given forces (10 atoms, 990 three-phonon q-points): 6.0 min on 16 vCPUs (AMD EPYC).", "Together these used 9.2 vCPU-hours."]}}